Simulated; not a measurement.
{"formula": "Ta2NbPt8", "space_group": "C2/m", "property": "optical response and colour of a metal", "method": {"name": "r²SCAN", "program": "dft", "known_error": "In our tests on 21 metals, its reflectance near 633 nm missed the measured one by 4 percentage points in the median, but by 19 to 28 in copper, TiN and AuAl₂, and in an earlier test by 38 in VN."}, "notes": ["The spectrum is that of independent particles, without local fields or spin–orbit coupling. The free electrons' damping isn't calculated, but taken as 0.1 eV. The transitions between bands are smeared by 0.1 eV, and their lifetimes, which would smooth peaks and dips, are left out.", "A reflectance is a flat surface's at normal incidence, and the colour is that of its mirror reflection in daylight. They and ε are means over polarisations. The film is free-standing and has that mean ε, and the sunlight is AM1.5G. The sphere is far smaller than the wavelength, and a value for a range is a mean over photon energy. The dip is the lowest clear local minimum from 390 to 750 nm, and its place is only rough.", "The lowest plasmon is taken as the first energy at which ε₁ rises through zero with an ε₂ under 2, or under 5 if that zero is sharp. The strongest peak of energy loss can lie far higher. Over 8 eV ε₁ often grazes zero, so the plasmon can be many eV wide, and another zero could have counted. Its energy hasn't been tested against measurement."], "values": {"unscreened_plasma_energy_of_free_electrons_eV": 2.59, "least_unscreened_plasma_energy_over_polarisations_eV": 2.14, "polarisation_of_plasmon_and_onset": "in the direction in which the crystal conducts best", "lowest_plasmon_eV": 13.39, "interband_onset_eV": null, "reflectance_percent": {"450 nm": 55, "550 nm": 54, "633 nm": 56, "650 nm": 56}, "permittivity_at_633_nm": {"ε1": 9.1, "ε2": 29}, "dip_in_reflectance": {"wavelength_nm": 560, "reflectance_percent": 54}, "interband_ε2": {"0.5 eV": 52, "0.75 eV": 45, "1 eV": 44, "1.25 eV": 36, "1.5 eV": 30, "2 eV": 28, "3 eV": 27, "5 eV": 12}, "colour_CIELAB": {"L*": 79, "a*": 1, "b*": 0, "C*": 1}, "sunlight_absorbed_by_an_opaque_piece_percent": 42, "daylight_through_a_10_nm_film_percent": 16, "width_of_hyperbolic_range_eV": 0.0, "absorption_of_a_small_sphere_in_water_um2_per_um3": {"400 to 700 nm": 8.3, "700 to 1350 nm": 3.4}, "mean_interband_ε2_from_800_to_2500_nm": 41}, "structure": {"cell": {"a": 14.272, "b": 4, "c": 6.442, "beta": 108.11}, "sites": [["Ta", "4i", 0.282, 0, 0.3444], ["Nb", "2a", 0, 0, 0], ["Pt", "4i", 0.1039, 0, 0.4441], ["Pt", "4i", 0.1795, 0, 0.9091], ["Pt", "4i", 0.3586, 0, 0.8098], ["Pt", "4i", 0.4587, 0, 0.2665]], "relaxed_in": "r²SCAN", "starting_structure": "a calculated one from the Alexandria database"}, "ground_state": {"method": "r²SCAN", "program": "dft", "energy_above_hull_meV_per_atom": 63, "magnetic_order": "none"}, "notes_on_the_results": {"notes": ["The free electrons' plasma energy is 2.59 eV (3.3 along b, 2.2 at 44° from a and 2.1 at 26° from c). The plasmon is given for light polarised in the direction in which the crystal conducts best. That polarisation's ε₁ first rises through zero at 0.55 eV, but with an ε₂ of 51 that is too damped to count as a plasmon. The lowest zero that is sharp, or has little loss, is the plasmon at 13.39 eV.", "For light polarised in the direction in which the crystal conducts best, the ε₂ of the transitions between bands is already over 1 at 0.3 eV, the lowest energy that is looked at, so no onset is given. A clear window, in which it stays under 1 just above the plasmon, is looked for only where the plasmon lies under 5 eV.", "The absorption of a small sphere of it in water has no strong, clear peak between 0.5 and 5 eV, but rises to 44 μm² per μm³ by 5 eV. The sphere's plasmon needs ε₁ near −3.5 and a small ε₂.", "From 3.12 eV to 3.59 eV, ε₁ is negative for one polarisation and positive for another, and that is the widest of several such stretches. But to count as hyperbolic it has to be larger in size than ε₂ in both, and no such range is 0.05 eV wide. Within that stretch it comes nearest at 3.45 eV, where ε is −2.3 + 23i along b and 2.4 + 24i at 3° from c."]}, "run_times": {"this_property": ["r²SCAN single point with independent-particle optics (11 atoms, 384 k-points, 200 bands, k·p interpolation between the k-points): 92 s on 16 vCPUs (AMD EPYC)."]}}